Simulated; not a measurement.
{"formula": "Ca2MgZn9", "space_group": "R-3m", "property": "orbital make-up of the electronic states", "method": {"name": "r²SCAN, with Löwdin's projections of the states", "program": "our DFT code", "known_error": "In our tests on 61 crystals, our DFT code and VASP agreed within 0.05 eV on a centre and 1 point on a share nine times in ten, but another choice of orbitals often changes a share by 10 to 60% of itself, and typically moves a centre by 0.1 eV, or by 0.3 for an early metal's d and 0.7 for a metal's p."}, "notes": ["Our DFT code projects the states on free atoms' orbitals, made orthogonal by Löwdin's method, and our own script averages over energy, so counts and shares are approximate.", "A shell's centre is the mean energy of the middle 80% of its filled states, over all its element's atoms, and its marks are the means around their 10% and 90% points. Its count includes its share of the bonds, so a formally empty shell has one too.", "In our tests against measurement (in arXiv:1505.05245 and arXiv:2007.11150), r²SCAN put the d states of Zn and Cd 1.6 to 3.2 eV too high.", "Energies are from the Fermi level, and states are counted down to −17 eV. A shell may have gaps between its marks, so its centre is a mean and needn't be a level. Weight in a distant band can pull a mark far out, and the centre too.", "Densities of states are of both spins, and are converged to about 5%, except beside narrow peaks and in dips. Those at the Fermi level are averaged over about 0.1 eV, so beside a steep edge they take in its tail.", "The empty d shell of Ca is projected on for the shares, and not for the counts.", "The d shell of Ca is wide enough to take in part of the neighbours' states, so its weight at the Fermi level can be too high."], "caution": "Some of these results are doubtful; see the notes after them.", "values": {"filled_shells": {"Zn 3d": {"electrons_per_atom": 10.0, "centre_eV": -7.62, "lower_mark_eV": -8.2, "upper_mark_eV": -7.1}}, "states_at_the_fermi_level_per_eV_per_atom": 0.38, "mean_states_per_eV_per_atom_in_ranges_from_the_fermi_level": {"−1.5 to 0 eV": 0.36, "−0.3 to 0 eV": 0.38, "0 to 0.3 eV": 0.34, "0 to 1.5 eV": 0.34}, "shares_at_the_fermi_level_percent": {"Ca 3d": 25, "Zn 3d": 2, "the rest": 73}, "states_at_the_fermi_level_per_eV_per_atom_of_its_element": {"Ca 3d": 0.57, "Zn 3d": 0.008}}, "structure": {"cell": {"a": 5.357, "c": 25.67}, "sites": [["Ca", "6c", 0, 0, 0.1418], ["Mg", "3a", 0, 0, 0], ["Zn", "3b", 0, 0, 0.5], ["Zn", "6c", 0, 0, 0.3342], ["Zn", "18h", 0.165, 0.835, 0.2519]], "relaxed_in": "r²SCAN", "starting_structure": "a calculated one from the Alexandria database"}, "ground_state": {"method": "r²SCAN", "program": "our DFT code", "energy_above_hull_meV_per_atom": 104, "magnetic_order": "none"}, "notes_on_the_results": {"notes": ["Within 1.5 eV of the Fermi level the density of states, per eV and atom and averaged over about 0.1 eV, is highest (0.39) at −0.65 eV. Within 1.5 eV of the Fermi level it is lowest (0.31) at −0.40 eV.", "The rest of the states lies in shells that aren't named, such as most elements' outer s, or in no orbital, as between the atoms. At the Fermi level it is so large that the named shells are a poor description. Most metals' empty p shells aren't projected on, so their neighbours' counts and shares take in part of that weight."]}, "run_times": {"this_property": ["Our DFT code, r²SCAN single point with density of states, 2 runs (12 atoms, 8×8×8 k-mesh, 15×15×15 k-mesh for the density of states): 23 to 59 s each on 16 vCPUs.", "Of these, the runs added for the analysis of the shells (methods run: r²SCAN) used 6.1 vCPU-minutes.", "Of these, the runs added for the analysis of the Fermi level (methods run: r²SCAN) used 16 vCPU-minutes.", "A calculation may also rest on runs that weren't added for it."]}}